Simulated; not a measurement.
{"formula": "Zr2Pd3Ag", "space_group": "P4mm", "property": "orbital make-up of the electronic states", "method": {"name": "r²SCAN, with Löwdin's projections of the states", "program": "our DFT code", "known_error": "In our tests on 61 crystals, our DFT code and VASP agreed within 0.05 eV on a centre and 1 point on a share nine times in ten, but another choice of orbitals often changes a share by 10 to 60% of itself, and typically moves a centre by 0.1 eV, or by 0.3 for an early metal's d and 0.7 for a metal's p."}, "notes": ["Our DFT code projects the states on free atoms' orbitals, made orthogonal by Löwdin's method, and our own script averages over energy, so counts and shares are approximate.", "A shell's centre is the mean energy of the middle 80% of its filled states, over all its element's atoms, and its marks are the means around their 10% and 90% points. Its count includes its share of the bonds, so a formally empty shell has one too.", "Energies are from the Fermi level, and states are counted down to −12 eV, or −17 for Zr 4d. A shell may have gaps between its marks, so its centre is a mean and needn't be a level. Weight in a distant band can pull a mark far out, and the centre too.", "Densities of states are of both spins, and are converged to about 5%, except beside narrow peaks and in dips. Those at the Fermi level are averaged over about 0.1 eV, so beside a steep edge they take in its tail.", "The rest of the states lies in shells that aren't named, such as most elements' outer s, or in no orbital, as between the atoms. Most metals' empty p shells aren't projected on, so their neighbours' counts and shares take in part of that weight."], "values": {"filled_shells": {"Zr 4d": {"electrons_per_atom": 2.9, "centre_eV": -2.49, "lower_mark_eV": -5.2, "upper_mark_eV": -0.4}, "Pd 4d": {"electrons_per_atom": 9.2, "centre_eV": -3.27, "lower_mark_eV": -4.7, "upper_mark_eV": -1.9}, "Ag 4d": {"electrons_per_atom": 9.7, "centre_eV": -5.36, "lower_mark_eV": -5.9, "upper_mark_eV": -3.5}}, "states_at_the_fermi_level_per_eV_per_atom": 0.31, "mean_states_per_eV_per_atom_in_ranges_from_the_fermi_level": {"−1.5 to 0 eV": 0.55, "−0.3 to 0 eV": 0.36, "0 to 0.3 eV": 0.35, "0 to 1.5 eV": 0.49}, "shares_at_the_fermi_level_percent": {"Zr 4d": 51, "Pd 4d": 13, "Ag 4d": 1, "the rest": 35}, "states_at_the_fermi_level_per_eV_per_atom_of_its_element": {"Zr 4d": 0.46, "Pd 4d": 0.08, "Ag 4d": 0.02}}, "structure": {"cell": {"a": 3.48, "c": 8.705}, "sites": [["Zr", "1a", 0, 0, 0], ["Zr", "1b", 0.5, 0.5, 0.4818], ["Pd", "1a", 0, 0, 0.3245], ["Pd", "1a", 0, 0, 0.6506], ["Pd", "1b", 0.5, 0.5, 0.1465], ["Ag", "1b", 0.5, 0.5, 0.8165]], "relaxed_in": "r²SCAN", "starting_structure": "a calculated one from the Open Quantum Materials Database"}, "ground_state": {"method": "r²SCAN", "program": "our DFT code", "energy_above_hull_meV_per_atom": 0, "magnetic_order": "none"}, "notes_on_the_results": {"notes": ["Within 1.5 eV of the Fermi level the density of states, per eV and atom and averaged over about 0.1 eV, is highest (0.68) at +0.70 eV. It stays above half of that from +0.12 to +0.83 eV. Within 1.5 eV of the Fermi level it is lowest (0.29) at +0.95 eV."]}, "run_times": {"this_property": ["Our DFT code, r²SCAN single point with density of states (6 atoms, 400 k-points, 2,888-point k-mesh for the density of states): 67 s on 4 vCPUs (AMD EPYC)."]}}